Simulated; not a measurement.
{"formula": "Th2Al2C3", "space_group": "Pnnm", "property": "electric field gradients and quadrupole couplings", "method": {"name": "r²SCAN", "program": "dft", "known_error": "In our tests on 74 crystals, 83 quadrupole couplings of various elements lay typically 10% from the measured ones, and within 25% four times in five, though small ones can be far off."}, "notes": ["The gradients are for atoms at rest. Vzz is the tensor's principal value of largest size. A coupling is the size of eQVzz/h, for the isotope's tabulated quadrupole moment Q (Stone, IAEA, INDC(NDS)-0833, 2021). A site's number counts its element's sites in the structure's order.", "Spin–orbit coupling is left out, which can move the gradients at and beside Th. In our tests it moved some heavy elements' by next to nothing, and Bi's in Bi₂Se₃ by over half.", "We haven't compared a gradient at Th with measurement, so the known error doesn't cover it."], "caution": "Some of these results are doubtful; see the notes after them.", "structure": {"cell": {"a": 5.435, "b": 11.592, "c": 3.51}, "sites": [["Th", "4g", 0.3242, 0.3506, 0], ["Al", "4g", 0.3144, 0.0851, 0], ["C", "2a", 0, 0, 0], ["C", "4g", 0.1682, 0.6878, 0]], "relaxed_in": "r²SCAN", "starting_structure": "a calculated one from the Materials Project"}, "values": {"sites": {"Th": {"Vzz_1e21_V_per_m2": -37.9, "asymmetry": 0.46, "isotope": "229Th", "quadrupole_coupling_size_MHz": 2851, "highest_NQR_line_MHz": 823}, "Al": {"Vzz_1e21_V_per_m2": -1.18, "asymmetry": 0.22, "Vzz_axis": "towards a neighbouring C", "isotope": "27Al", "quadrupole_coupling_size_MHz": 4.17, "highest_NQR_line_MHz": 1.24}, "C1": {"Vzz_1e21_V_per_m2": 1.0, "asymmetry": 0.76}, "C2": {"Vzz_1e21_V_per_m2": -0.85, "asymmetry": 0.27}}}, "ground_state": {"method": "r²SCAN", "program": "dft", "energy_above_hull_meV_per_atom": 0, "magnetic_order": "none"}, "notes_on_the_results": {"notes": ["By Löwdin's projections, Al's p orbital along the axis of Vzz holds 0.59 electrons, and the two across it 0.64 each on average. These counts move charge from anions to cations, so they compare only between sites with like neighbours, and to about 0.03 electron. In our tests an imbalance of under 0.2 electron followed the gradient poorly.", "At Th, C1 and C2, a coarser mesh of k-points may change the gradient by up to a quarter, or by 0.04 × 10²¹ V/m² where it is small.", "The remaining notes are on the crystal's structure and ground state.", "The ground state's bands, in r²SCAN, touch or overlap only slightly, and that functional can close a real gap."]}, "run_times": {"this_property": ["r²SCAN single point with electric field gradients, 2 runs (14 atoms): 7 s (420 k-points) and 11 s (832 k-points) on 16 vCPUs (AMD EPYC).", "r²SCAN single point (14 atoms, 420 k-points): 11 s on 16 vCPUs (AMD EPYC).", "Together these used 7.7 vCPU-minutes."]}}